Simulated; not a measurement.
{"formula": "BaAg2MgV2O8", "space_group": "P-3", "property": "point defect", "of": {"defect": "Cr on Mg's site"}, "method": {"name": "r²SCAN supercell at one k-point, searched from several starting structures in PBEsol, corrected for its size, and set against HSE06's band edges", "program": "VASP 6.6.1, with our DFT code for the band edges and the permittivity, and pydefect 0.10.1 for the correction", "known_error": "Twenty-nine levels of Ti to Cu, nearly all in tetrahedral semiconductors, were 0.2 eV from measured ones on average, but both in gaps of over 3.5 eV were 0.8 too high; formation energies were 0.5 eV off for Schottky and Frenkel pairs, nearly all in halides, and a like calculation of neutral oxygen vacancies was 0.8 eV off."}, "notes": ["Charges from +4 to −2 were calculated, in a supercell of 84 atoms whose images lie 9.5 Å apart. There, at one mean-value k-point, away from Γ, VASP relaxed 38 defect structures with PBEsol, and then, with r²SCAN, the best at each charge that the defect held. A relaxation stops, often at its first step in the second functional, once it is predicted to gain under 4 meV more in the first or 8 meV in the second, and that gain is counted. One that runs out of steps may have up to 50 meV left. The size correction (after Kumagai and Oba) uses a static permittivity of 10.4 to 16.7 by axis.", "Only the nearest neighbours are listed, so longer bonds may be left out.", "The remaining notes are on the crystal's structure and ground state.", "r²SCAN puts Cu's and Ag's filled d levels too high, so such a compound's gap is typically 0.8 to 1.5 eV too narrow, and can close."], "caution": "Some of these results are doubtful; see the notes after them.", "values": {"stable_charges": null, "transition_levels": null, "formation_energy_with_fermi_level_at_valence_band_top_eV": null, "formation_energy_with_fermi_level_in_mid_gap_eV": null}, "structure": {"cell": {"a": 5.509, "c": 7.215}, "sites": [["Ag", "2d", "1/3", "2/3", 0.3175], ["Ba", "1a", 0, 0, 0], ["Mg", "1b", 0, 0, 0.5], ["V", "2d", "1/3", "2/3", 0.7489], ["O", "2d", "1/3", "2/3", 0.9815], ["O", "6g", 0.0897, 0.3331, 0.6757]], "relaxed_in": "r²SCAN", "starting_structure": "a calculated one from the Materials Cloud three-dimensional crystals database, as copied in the data set Massive Atomic Diversity"}, "ground_state": {"method": "r²SCAN", "program": "our DFT code", "energy_above_hull_meV_per_atom": 0, "magnetic_order": "none"}, "notes_on_the_results": {"notes": ["The band edges are HSE06's, by our DFT code, 4.4 eV apart. Aligned by the mean electrostatic potential, HSE06's valence-band top lies 0.80 eV below r²SCAN's, and its conduction-band bottom 0.43 eV above r²SCAN's, whose gap is 3.20 eV with the supercell's settings. Unless it is said below, a deep level stays put while those edges move, so its depth changes by that edge's shift.", "The defect's levels aren't settled, since at a charge of +4 and +3 a run didn't finish or didn't settle.", "The study goes on without counting those runs of the defect, so none of the numbers below is settled. That leaves no calculated state at a charge of +3, though one there may be stable. It may lie far lower, so any formation energy below may be far too high, and any charge beyond those that were calculated is a guess. As the Fermi level rises through the gap, the defect's charge goes from +4 to +2, then +1, then 0, then −1, then −2. (+4/+2) isn't settled: at a charge of +3, a state that holds its electron may be missing. Whatever that state's energy, the charges +4 and +2 cross 0.13 eV above the valence-band top and 4.29 eV below the conduction-band bottom. The charge of +2 may not be stable at all, since the state at a charge of +3 may lie lower. (+2/+1) lies 0.72 eV above the valence-band top and 3.70 eV below the conduction-band bottom. (+1/0) lies 3.38 eV above the valence-band top and 1.05 eV below the conduction-band bottom. (0/−1) lies 3.66 eV above the valence-band top and 0.76 eV below the conduction-band bottom. (−1/−2) lies 4.22 eV above the valence-band top and 0.20 eV below the conduction-band bottom.", "At a charge of +4, it has 6 O at 1.85 Å, where Mg had 6 O at 2.08 Å. At a charge of +2, with two unpaired electrons and 84% of the atoms' spin on one Cr, it has 6 O at 1.91 Å, where Mg had 6 O at 2.08 Å. At a charge of +1, with three unpaired electrons and 92% of the atoms' spin on one Cr, it has 6 O at 1.97 Å, where Mg had 6 O at 2.08 Å. At a charge of 0, with four unpaired electrons and 72% of the atoms' spin on one Cr, it has 6 O at 1.98 to 2.01 Å, where Mg had 6 O at 2.08 Å. At a charge of −1, with five unpaired electrons and 58% of the atoms' spin on one Cr, it has 6 O at 2.01 Å, where Mg had 6 O at 2.08 Å.", "Formation energy, not settled: 0.62 eV with the Fermi level in mid-gap (−2.57 eV at the valence-band top and 0.82 eV at the conduction-band bottom), with chemical potentials, counted from the elements at 0 K, of −4.95 eV for Cr and −5.60 eV for Mg, in equilibrium with elemental Ag, solid AgVO₃ from the Materials Project, solid BaCrO₄ from the Materials Project, solid Ba₂V₂O₇ from the Materials Project and solid Mg₂V₂O₇ from the Materials Project. By these energies the crystal can't form from O₂ at 1000 K and 1 bar (−1.10 eV for O), so the growth that needs the least of that gas is taken, whether or not it is the best. Where the energy is below zero, the defect would form until it had moved the Fermi level.", "At a charge of 0 the defect can capture a hole from the valence-band top, which frees 3.38 eV. Its luminescence isn't settled, since its levels aren't, so these numbers are only for information. The atoms then move, by 2.5 amu^½ Å in mass-weighted distance, and give 0.44 eV to phonons, so the emission peaks at 2.94 eV. Of that relaxation, 0.27 eV is the correction for the cell's size, mostly for the ions' polarisation beyond it. The motion and its forces are only those within the cell. By the forces that set off that motion, the phonons' mean energy is 69 meV, and so the Huang–Rhys factor is 6.4. That makes the band 0.41 eV wide at half its height in the cold, and 0.44 eV at 300 K. The two states' parabolas cross 4.9 eV up, which is the classical barrier to capture without light. Any error in HSE06's gap passes into these energies.", "At a charge of +4 at least one starting structure didn't settle, or rearranged the whole cell, and is left out. Where Cr has a partly filled d or f shell, its levels are less sure, since r²SCAN misplaces such a shell. At a charge of +4 a state with four unpaired electrons lay lowest in PBEsol, but had some of its charge in a band. So the one that was kept, with no unpaired electrons, may be an excited state, and that charge more stable than it seems. At a charge of −2 a state with four unpaired electrons lay lowest in PBEsol, but had some of its charge in a band. So the one that was kept, with two unpaired electrons, may be an excited state, and that charge more stable than it seems. That near the conduction-band bottom, and at so high a charge, (−1/−2) may not lie in the gap at all, given the error of the correction for the cell's size. Not every starting structure settled in the search for a distortion that traps an electron at a charge of +4, so a lower state at a charge of +3 may have been missed.", "These further numbers aren't settled. With a calculated band mass of 1.8 free-electron masses, a hydrogen-like model would bind the electron at a charge of +3 by roughly 2 eV, though it doesn't hold for so tight an orbit."]}, "run_times": {"this_property": ["Our DFT code, r²SCAN single point (14 atoms, 4×4×4 k-mesh): 8 s on 4 vCPUs (AMD EPYC).", "Our DFT code, HSE06 single point with band energies (14 atoms, 24 k-points, bands at 2 k-points): 29 s on 16 vCPUs (AMD EPYC).", "Our DFT code, r²SCAN single point with band energies (14 atoms, 108 k-points, bands at 4 k-points): 10 s on 4 vCPUs (AMD EPYC).", "Our DFT code, r²SCAN DFPT Γ-point phonons, permittivity and Born charges with their ground state (14 atoms, 4×4×4 k-mesh, further k-points of its own for the field's response): 22 s on 16 vCPUs (AMD EPYC).", "Our DFT code, r²SCAN DFPT Γ-point phonons with their ground state (14 atoms, 192 k-points): 46 s on 16 vCPUs (AMD EPYC).", "pydefect, finite-size charge corrections, 41 runs: 2 to 3 s each on 4 vCPUs (AMD EPYC), summing to 1.8 min.", "Its runs, timed or not, include those on the perfect crystal, and any on an element, but not those behind its hull of competing phases."]}}